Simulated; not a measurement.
{"formula": "Ca2Rh6B", "space_group": "Fm-3m", "property": "electric field gradients and quadrupole couplings", "method": {"name": "r²SCAN", "program": "dft", "known_error": "In our tests on 74 crystals, 83 quadrupole couplings of various elements lay typically 10% from the measured ones, and within 25% four times in five, though small ones can be far off."}, "notes": ["The gradients are for atoms at rest. Vzz is the tensor's principal value of largest size."], "structure": {"cell": {"a": 8.137}, "sites": [["Ca", "8c", 0.25, 0.25, 0.25], ["Rh", "24e", 0.2588, 0, 0], ["B", "4a", 0, 0, 0]], "relaxed_in": "r²SCAN", "starting_structure": "a calculated one from the Alexandria database"}, "values": {"sites": {"Ca": {"Vzz_1e21_V_per_m2": 0.0}, "Rh": {"Vzz_1e21_V_per_m2": -6.03, "asymmetry": 0.0, "Vzz_axis": "along ⟨100⟩ (towards a neighbouring B)"}, "B": {"Vzz_1e21_V_per_m2": 0.0}}}, "ground_state": {"method": "r²SCAN", "program": "dft", "energy_above_hull_meV_per_atom": 87, "magnetic_order": "none"}, "notes_on_the_results": {"notes": ["Among the atoms of Rh, Vzz lies along 3 different directions.", "By Löwdin's projections, Rh's d orbitals hold 8.31 electrons, and dxy + dx²−y² − (dxz + dyz)/2 − dz² is +0.27, with z along the axis of Vzz. These counts move charge from anions to cations, so they compare only between sites with like neighbours, and to about 0.03 electron. A positive imbalance makes Vzz more positive, but uneven p orbitals, which aren't counted, often outweigh it."]}, "run_times": {"this_property": ["r²SCAN single point with electric field gradients, 2 runs (9 atoms): 10 s (11×11×11 k-mesh) and 12 s (14×14×14 k-mesh) on 4 vCPUs (Intel Xeon).", "r²SCAN single point (9 atoms, 9×9×9 k-mesh): 7 s on 4 vCPUs (Intel Xeon).", "Together these used 1.9 vCPU-minutes."]}}